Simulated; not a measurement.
{"formula": "Cs4FeO4", "space_group": "P2_1/c", "property": "electric field gradients and quadrupole couplings", "method": {"name": "r²SCAN+U (U = 2.5 eV on Fe)", "program": "dft", "known_error": "In our tests on 74 crystals, none a known magnet or with a U, 83 quadrupole couplings lay typically 10% from the measured ones, but small ones can be far off, and in four salts with nearly degenerate d orbitals Fe's Mössbauer splittings were mostly 1.6 to 3 times too large."}, "notes": ["The gradients are for atoms at rest. Vzz is the tensor's principal value of largest size. A coupling is the size of eQVzz/h, for the isotope's tabulated quadrupole moment Q (Stone, IAEA, INDC(NDS)-0833, 2021). A site's number counts its element's sites in the structure's order.", "The gradients are those of the magnetic state, whose order, uneven filling of the orbitals or slight distortion can give a site a gradient or an asymmetry that the structure's symmetry forbids. Where it makes a site's atoms differ, the largest is given. An NQR line leaves out the hyperfine field of that order, which would split it.", "The remaining notes are on the crystal's structure and ground state.", "In our tests on oxides, the gap in r²SCAN with a U missed measured ones by 0.5 eV on average, and was about as often too wide as too narrow.", "r²SCAN+U can choose the wrong magnetic order, or give one to a crystal that really has none."], "caution": "The crystal's structure or ground state is in some doubt; see the notes after the results.", "structure": {"cell": {"a": 10.859, "b": 6.93, "c": 11.625, "beta": 98.94}, "sites": [["Cs", "4e", 0.0641, 0.0799, 0.3259], ["Cs", "4e", 0.1613, 0.619, 0.5075], ["Cs", "4e", 0.3905, 0.7087, 0.7866], ["Cs", "4e", 0.4071, 0.2353, 0.9317], ["Fe", "4e", 0.2408, 0.1309, 0.6465], ["O", "4e", 0.0936, 0.2246, 0.5785], ["O", "4e", 0.1984, 0.5012, 0.2696], ["O", "4e", 0.3363, 0.1524, 0.1648], ["O", "4e", 0.3395, 0.5368, 0.0808]], "relaxed_in": "r²SCAN+U (U = 2.5 eV on Fe)", "starting_structure": "a calculated one from the Materials Project"}, "values": {"sites": {"Cs1": {"Vzz_1e21_V_per_m2": 17.9, "asymmetry": 0.55, "isotope": "133Cs", "quadrupole_coupling_size_MHz": 1.49, "highest_NQR_line_MHz": 0.309}, "Cs2": {"Vzz_1e21_V_per_m2": 11.6, "asymmetry": 0.31, "isotope": "133Cs", "quadrupole_coupling_size_MHz": 0.963, "highest_NQR_line_MHz": 0.204}, "Cs3": {"Vzz_1e21_V_per_m2": -11.5, "asymmetry": 0.73, "isotope": "133Cs", "quadrupole_coupling_size_MHz": 0.953, "highest_NQR_line_MHz": 0.193}, "Cs4": {"Vzz_1e21_V_per_m2": 14.6, "asymmetry": 0.77, "isotope": "133Cs", "quadrupole_coupling_size_MHz": 1.21, "highest_NQR_line_MHz": 0.244}, "Fe": {"Vzz_1e21_V_per_m2": 2.1, "asymmetry": 0.43}, "O1": {"Vzz_1e21_V_per_m2": 7.44, "asymmetry": 0.47, "Vzz_axis": "at 19° to its shortest bond (to Fe)", "isotope": "17O", "quadrupole_coupling_size_MHz": 4.6, "highest_NQR_line_MHz": 1.33}, "O2": {"Vzz_1e21_V_per_m2": 6.43, "asymmetry": 0.61, "Vzz_axis": "at 21° to its shortest bond (to Fe)", "isotope": "17O", "quadrupole_coupling_size_MHz": 3.98, "highest_NQR_line_MHz": 1.12}, "O3": {"Vzz_1e21_V_per_m2": 6.91, "asymmetry": 0.52, "Vzz_axis": "at 17° to its shortest bond (to Fe)", "isotope": "17O", "quadrupole_coupling_size_MHz": 4.28, "highest_NQR_line_MHz": 1.22}, "O4": {"Vzz_1e21_V_per_m2": 6.33, "asymmetry": 0.68, "Vzz_axis": "at 25° to its shortest bond (to Fe)", "isotope": "17O", "quadrupole_coupling_size_MHz": 3.92, "highest_NQR_line_MHz": 1.09}}}, "ground_state": {"method": "r²SCAN+U", "program": "dft", "energy_above_hull_meV_per_atom": 0, "magnetic_order": "antiferromagnetic", "kind_of_order_is_decided_in_this_method": false}, "notes_on_the_results": {"notes": ["By Löwdin's projections, O1's p orbital along the axis of Vzz holds 1.51 electrons, and the two across it 1.71 each on average; O2's p orbital along the axis of Vzz holds 1.53 electrons, and the two across it 1.70 each on average; O3's p orbital along the axis of Vzz holds 1.53 electrons, and the two across it 1.71 each on average. These counts move charge from anions to cations, so they compare only between sites with like neighbours, and to about 0.03 electron. In our tests such counts followed large changes of a gradient, but not always those of about 10%.", "The remaining notes are on the crystal's structure and ground state.", "The magnetic order is undecided, since the lowest states are too close to rank with confidence.", "The electrons with a U may settle in several states, and this is the lowest that a search found in this cell."]}, "run_times": {"this_property": ["r²SCAN+U single point with electric field gradients (36 atoms, 48 k-points, spin-polarised): 2.0 min on 16 vCPUs (AMD EPYC).", "r²SCAN+U single point (36 atoms, 48 k-points, spin-polarised): 2.8 min on 16 vCPUs (AMD EPYC).", "Together these used 77 vCPU-minutes."]}}